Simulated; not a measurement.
{"formula": "MgSb2O6", "space_group": "P4_2/mnm", "property": "refractive index and optical absorption", "method": {"name": "r²SCAN by independent particles, moved to HSE06's gap, without excitons, local fields, phonons or spin–orbit coupling", "program": "dft", "known_error": "In our tests on 54 crystals with direct gaps over 1.2 eV, it missed the refractive index measured below the gap by 3% on average, while Abbe numbers were about a quarter too high, and absorption near the edge was often only half the measured."}, "notes": ["If p, d or f levels of Sb form a band edge, spin–orbit coupling mixes them, which can brighten a weak or forbidden transition, though not one that parity forbids, and can shrink the spread between polarisations.", "The onsets share the error of HSE06's gap. In our tests on 31 oxides and halides of Zn, Cd, Ga, In, Ge, Sn or Sb, HSE06's gap was nearly always narrower than the measured one, by 0.55 eV on average.", "The remaining notes are on the crystal's structure and ground state.", "The gap in r²SCAN is typically 20 to 30% too narrow, by our tests."], "values": {"refractive_index_at_long_wavelengths": 1.89, "electronic_permittivity": 3.58, "refractive_index_at_589_nm": 1.92, "refractive_index_at_589_nm_by_polarisation": {"across c": 1.9, "along c": 1.98}, "birefringence_at_long_wavelengths": 0.081, "birefringence_at_589_nm": 0.08, "abbe_number": 37, "onset_of_direct_absorption_at_1_per_μm_eV": 3.97, "onset_above_band_gap_eV": 0.77, "onset_of_direct_absorption_at_10_per_μm_eV": 5.08, "direct_absorption_at_589_nm_per_μm": 0, "efficiency_of_an_ideal_solar_cell_0.5_μm_thick_by_direct_absorption_percent": 0.1}, "measured": ["The measured optical gap is 4.05 eV, the middle of three measurements from 3.86 to 4.3 eV, at an unstated temperature, taken here to be of the form with space group P4_2/mnm (quoted by Claes et al., Chemistry of Materials, 2026).", "A measured optical gap includes the effect of vibrations, which usually narrow it, by as much as 1 eV in the widest gaps. The exciton's binding lowers it too, and only some calculations include that. It can lie above a calculated one where the gap is indirect or forbidden, or where it is read from a Tauc plot, which depends on the kind of transition that is assumed.", "Measured: refractive index 1.885 (bystromite, at 589 nm).", "Measured: refractive index 1.908 (byströmite, at 589 nm, in the basal plane).", "Measured: refractive index 1.915 (byströmite, at 589 nm, along c)."], "structure": {"cell": {"a": 4.668, "c": 9.264}, "sites": [["Mg", "2a", 0, 0, 0], ["Sb", "4e", 0, 0, 0.3323], ["O", "4f", 0.3101, 0.3101, 0], ["O", "8j", 0.3016, 0.3016, 0.328]], "relaxed_in": "r²SCAN", "starting_structure": "a measured one from the Crystallography Open Database"}, "ground_state": {"method": "r²SCAN", "program": "dft", "energy_above_hull_meV_per_atom": 0, "magnetic_order": "none"}, "notes_on_the_results": {"notes": ["Every transition is moved up by 1.09 eV, which makes the least direct gap 3.20 eV, as in HSE06. That is also its band gap.", "The transition across r²SCAN's least direct gap, at Γ, is forbidden or nearly so: its Kane energy 2|p|²/m is under 0.01 eV. The first transition at that point whose mean Kane energy is 1 eV or more lies 0.74 eV higher.", "Direct absorption that is under 1 per μm, but can still matter in a thick piece, begins at the least direct gap of 3.20 eV.", "Some polarisation reaches 1 per μm at 3.96 eV, and at 4.82 eV all of them do, a spread of 0.86 eV. By axis, it is first reached at 3.96 eV across c and 4.82 eV along c.", "Up to 10 eV, the mean ε₂, smoothed, has a peak of 2.7 at 8.5 eV."]}, "run_times": {"this_property": ["HSE06 single point (18 atoms, 75 k-points): 35 s on 16 vCPUs (AMD EPYC).", "r²SCAN single point with independent-particle optics, 2 runs (18 atoms, 72 k-points): 7 s (1 k-point for the optics, 25 empty bands) and 61 s (48 empty bands) on 4 vCPUs (AMD EPYC).", "Together these used 14 vCPU-minutes."]}}